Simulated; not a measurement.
{"formula": "SmPdSb2", "space_group": "P4/nmm", "property": "electron–phonon coupling and superconductivity", "method": {"name": "Harmonic phonons and their coupling to the electrons by linear response in r²SCAN, without spin–orbit coupling, and then the isotropic Eliashberg equations, with an assumed μ* of 0.13, the conventional value (arXiv:cond-mat/9604124), which we take at the phonons' root mean square energy", "program": "our DFT code", "known_error": "In our tests on 39 superconductors it gave 0.3 to 5.5 times the measured transition temperature, and typically 1.3 times, on 20 its λ was typically 1.5 times the value inferred from experiment, and a few metals that hardly superconduct, or don't, got transitions of up to 12 K, but no crystal in those tests has 4f moments."}, "notes": ["The mesh of phonons stands for a supercell 13 Å wide. The electrons' smearing of 0.4 eV, with which the phonons were calculated, can hide a weak charge-density wave. For the sums over the Fermi surface, the phonons and their coupling were interpolated onto a much denser mesh.", "The 4f moments of Sm, which would break the pairs and could remove any transition, are left out.", "Our own script gets the gap at 0 K, which is Δ and not 2Δ, from the isotropic transition by Mitrović's fit, the coherence length from that gap, and the penetration depth from λ and the plasma energy, as means over directions for a crystal without defects.", "The remaining notes are on the crystal's structure and ground state.", "Sm is calculated as trivalent, with its 4f electrons held in the core, so their moment and levels are left out. Its PAW file is pslibrary's, regenerated with an added f projector that was set by agreement with VASP.", "The ground state's values with spin–orbit coupling are our DFT code's without it, plus the changes that VASP finds in r²SCAN, since our DFT code can't add it with our PAW files that hold 4f electrons in the core."], "values": {"electron_phonon_coupling_lambda": 0.81, "lambda_by_the_element_that_moves": {"Sm": 0.18, "Pd": 0.26, "Sb": 0.37}, "three_lowest_branches_share_of_lambda_percent": 35, "most_strongly_coupled_share_of_the_zone_that_gives_half_of_lambda_percent": 40, "superconducting_temperature_without_4f_moments_K": 3.6, "superconducting_temperature_at_other_mu_star_without_4f_moments_K": {"0.10": 4.6, "0.16": 2.7}, "superconducting_temperature_anisotropic_without_4f_moments_K": 3.7, "superconducting_temperature_by_mcmillans_formula_without_4f_moments_K": 3.9, "superconducting_temperature_by_allen_and_dynes_formula_without_4f_moments_K": 4.0, "superconducting_gap_without_4f_moments_meV": 0.57, "gap_spread_without_4f_moments_percent": 41, "london_penetration_depth_without_4f_moments_nm": 62, "coherence_length_without_4f_moments_nm": 110, "sommerfeld_coefficient_with_phonon_enhancement_mJ_per_K2_per_mol_of_formula_units": 9.8, "states_of_both_spins_at_fermi_level_per_eV_per_atom": 0.57, "plasma_energy_eV": 4.3, "root_mean_square_fermi_speed_1e6_m_per_s": 0.54, "coupling_weighted_logarithmic_mean_phonon_energy_meV": 8.6, "coupling_weighted_root_mean_square_phonon_energy_meV": 11, "lambda_times_mean_square_phonon_energy_meV2": 93, "phonon_energy_below_which_half_of_lambda_lies_meV": 8.5, "highest_phonon_energy_meV": 21}, "structure": {"origin_choice": 2, "cell": {"a": 4.451, "c": 9.792}, "sites": [["Sm", "2c", 0.25, 0.25, 0.2491], ["Pd", "2a", 0.75, 0.25, 0], ["Sb", "2b", 0.75, 0.25, 0.5], ["Sb", "2c", 0.25, 0.25, 0.8458]], "relaxed_in": "r²SCAN", "starting_structure": "a calculated one from the Materials Project"}, "ground_state": {"method": "r²SCAN", "program": "our DFT code", "energy_above_hull_meV_per_atom": 37, "magnetic_order_without_4f_moments": "none"}, "notes_on_the_results": {"notes": ["The anisotropic transition temperature is from equations that let the gap vary over the Fermi surface, and follow the density of states away from the Fermi level. At a quarter of that temperature, the middle 90% of the states at the Fermi level have gaps of 0.44 to 0.67 meV, a spread of 41% of their mean.", "With an eighth of the points on the mesh for the Fermi surface, λ comes out within 1%, and the transition within 0.1 K. The full mesh's density of states is within 3% of the converged one. The phonons' own mesh wasn't refined. At q = (0, 0, 0.5), q = (0.5, 0, 0.5) and q = (0.5, 0.5, 0.5) in the reciprocal axes of the cell that is given, where a distortion would double the primitive cell, the phonons are merely interpolated, so an instability there could be missed."]}, "run_times": {"this_property": ["Our DFT code, r²SCAN single point, 2 runs (8 atoms): 6 s (75 k-points) and 12 s (486 k-points) on 4 vCPUs (AMD EPYC).", "Our DFT code, r²SCAN relaxation (8 atoms, 196 k-points, 3 steps): 13 s on 4 vCPUs (AMD EPYC).", "Our DFT code, r²SCAN DFPT electron–phonon coupling with its ground state, Boltzmann resistivity and Eliashberg equations (8 atoms, 216 k-points, 8-point q-mesh, 4,096-point fine k- and q-mesh): 30 min on 60 vCPUs (Intel Xeon).", "Together these used 30 vCPU-hours."]}}